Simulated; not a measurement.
{"formula": "Ba7H12Br2", "space_group": "P-6", "property": "effective masses", "method": {"name": "r²SCAN without spin–orbit coupling or phonons, as the bare bands' conductivity masses, averaged over each edge's carriers at 300 K", "program": "The DFT code and BoltzTraP2 26.3.1", "known_error": "In our tests against HSE06 with spin–orbit coupling, r²SCAN's mean masses were 8% off for the electrons of 12 semiconductors and 13% off for the holes of nine, which were mostly too light."}, "notes": ["A carrier's mass is the harmonic mean over directions.", "The distance to the next band is the least at one k-point, among the states within 0.1 eV of the edge.", "Spin–orbit coupling splits a degenerate valence top, and can make the holes' density-of-states mass lighter.", "The remaining notes are on the crystal's structure and ground state.", "The gap in r²SCAN is typically 20 to 30% too narrow, by our tests."], "structure": {"cell": {"a": 10.719, "c": 4.301}, "sites": [["Ba", "1a", 0, 0, 0], ["Ba", "3j", 0.4082, 0.1022, 0], ["Ba", "3k", 0.1117, 0.7161, 0.5], ["H", "3j", 0.1234, 0.2756, 0], ["H", "3j", 0.425, 0.363, 0], ["H", "3k", 0.0514, 0.4399, 0.5], ["H", "3k", 0.2138, 0.1047, 0.5], ["Br", "1c", "1/3", "2/3", 0], ["Br", "1f", "2/3", "1/3", 0.5]], "relaxed_in": "r²SCAN", "starting_structure": "a calculated one from the Alexandria database"}, "values": {"electron_mass_mₑ": 1.7, "electron_masses_by_direction_mₑ": {"in the ab plane": 6.1, "along c": 0.7}, "electron_density_of_states_mass_mₑ": 4.6, "effective_density_of_conduction_states_at_300_K_per_cm3": 2.4e+20, "conduction_bottom_at": "M", "distance_to_the_next_conduction_band_eV": 0.02, "hole_mass_mₑ": 2.9, "hole_masses_by_direction_mₑ": {"in the ab plane": 13, "along c": 1.1}, "hole_density_of_states_mass_mₑ": 6.0, "effective_density_of_valence_states_at_300_K_per_cm3": 3.6e+20, "valence_top_at": "Γ", "distance_to_the_next_valence_band_eV": 0.0}, "ground_state": {"method": "r²SCAN", "program": "dft", "energy_above_hull_meV_per_atom": 0, "magnetic_order": "none"}, "notes_on_the_results": {"notes": ["Two bands meet at the valence top, to within 5 meV."]}, "run_times": {"this_property": ["r²SCAN single point with band energies, 5 runs (21 atoms, 54 k-points): from 5 s (bands at 24 k-points) to 38 s (bands at 320 k-points) on 16 vCPUs, summing to 2.2 min.", "r²SCAN single point with band energies (21 atoms, 54 k-points, bands at 1 k-point): 24 s on 4 vCPUs (Intel Xeon).", "BoltzTraP2, band interpolation and Boltzmann transport (21 atoms, 10 bands, 386 irreducible k-points): 5 s on 4 vCPUs (AMD EPYC).", "Together these used 37 vCPU-minutes."]}}